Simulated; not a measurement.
{"formula": "Li4CuOsO6", "space_group": "C2", "property": "electric field gradients and quadrupole couplings", "method": {"name": "r²SCAN+U (U = 3 eV on Cu)", "program": "dft", "known_error": "These runs use the DFT code's usual PAW data, as the ground state did."}, "notes": ["The gradients are for atoms at rest. Vzz is the tensor's principal value of largest size. A coupling is the size of eQVzz/h, for the isotope's tabulated quadrupole moment Q (Stone, IAEA, INDC(NDS)-0833, 2021). A site's number counts its element's sites in the structure's order.", "Spin–orbit coupling is left out, which can move the gradients at and beside Os. In our tests it moved some heavy elements' by next to nothing, and Bi's in Bi₂Se₃ by over half.", "We haven't compared a gradient at Os with measurement, so the known error doesn't cover it.", "The gradients are those of the magnetic state, whose order, uneven filling of the orbitals or slight distortion can give a site a gradient or an asymmetry that the structure's symmetry forbids. Where it makes a site's atoms differ, the largest is given. An NQR line leaves out the hyperfine field of that order, which would split it.", "The gradient at Os depends on how its open d shell is filled, which spin–orbit coupling, left out here, can change. In our tests on four salts of Fe with nearly degenerate d orbitals, the splittings were mostly 1.6 to 3 times too large.", "The remaining notes are on the crystal's structure and ground state.", "The magnetic orders were compared without spin–orbit coupling, which is strong on Os, and can change which is lowest.", "r²SCAN+U can choose the wrong magnetic order, or give one to a crystal that really has none."], "caution": "The crystal's structure or ground state is in some doubt; see the notes after the results.", "values": {"sites": {"Li1": {"Vzz_1e21_V_per_m2": 0.15, "asymmetry": 0.45, "isotope": "7Li", "quadrupole_coupling_size_MHz": 0.145, "highest_NQR_line_MHz": 0.075}, "Li2": {"Vzz_1e21_V_per_m2": 0.02, "asymmetry": 0.6, "isotope": "7Li", "quadrupole_coupling_size_MHz": 0.02, "highest_NQR_line_MHz": 0.01}, "Li3": {"Vzz_1e21_V_per_m2": 0.022, "asymmetry": 0.58, "isotope": "7Li", "quadrupole_coupling_size_MHz": 0.021, "highest_NQR_line_MHz": 0.011}, "Li4": {"Vzz_1e21_V_per_m2": 0.09, "asymmetry": 0.61, "isotope": "7Li", "quadrupole_coupling_size_MHz": 0.087, "highest_NQR_line_MHz": 0.046}, "Cu": {"Vzz_1e21_V_per_m2": -16.2, "asymmetry": 0.02, "isotope": "63Cu", "quadrupole_coupling_size_MHz": 86.1, "highest_NQR_line_MHz": 43.0}, "Os": {"Vzz_1e21_V_per_m2": -14.9, "asymmetry": 0.11, "Vzz_axis": "at 82° to its shortest bond (to O)", "isotope": "189Os", "quadrupole_coupling_size_MHz": 310, "highest_NQR_line_MHz": 156}, "O1": {"Vzz_1e21_V_per_m2": -7.24, "asymmetry": 0.62, "isotope": "17O", "quadrupole_coupling_size_MHz": 4.48, "highest_NQR_line_MHz": 1.26}, "O2": {"Vzz_1e21_V_per_m2": -5.49, "asymmetry": 0.08, "isotope": "17O", "quadrupole_coupling_size_MHz": 3.4, "highest_NQR_line_MHz": 1.02}, "O3": {"Vzz_1e21_V_per_m2": -4.16, "asymmetry": 0.62, "isotope": "17O", "quadrupole_coupling_size_MHz": 2.58, "highest_NQR_line_MHz": 0.726}}}, "structure": {"cell": {"a": 5.308, "b": 8.613, "c": 5.177, "beta": 113.66}, "sites": [["Li", "2a", 0, 0, 0], ["Li", "2a", 0, 0.3227, 0], ["Li", "2a", 0, 0.6609, 0], ["Li", "2b", 0, 0.1517, 0.5], ["Cu", "2b", 0, 0.8272, 0.5], ["Os", "2b", 0, 0.4855, 0.5], ["O", "4c", 0.2338, 0.4873, 0.2844], ["O", "4c", 0.2254, 0.6519, 0.7338], ["O", "4c", 0.2267, 0.3388, 0.7525]], "relaxed_in": "r²SCAN+U (U = 3 eV on Cu)", "starting_structure": "a calculated one from the Open Quantum Materials Database"}, "ground_state": {"method": "r²SCAN+U", "program": "dft", "energy_above_hull_meV_per_atom": 28, "magnetic_order": "antiferromagnetic"}, "notes_on_the_results": {"notes": ["By Löwdin's projections in the DFT code, Os's d orbitals hold 5.63 electrons, and dxy + dx²−y² − (dxz + dyz)/2 − dz² is −0.35, with z along the axis of Vzz. These counts move charge from anions to cations, so they compare only between sites with like neighbours, and to about 0.03 electron. A positive imbalance makes Vzz more positive, but uneven p orbitals, which aren't counted, often outweigh it.", "The remaining notes are on the crystal's structure and ground state.", "The electrons with a U may settle in several states, and this is the lowest that a search found in this cell.", "The crystal has moments on Os, which has no U, and in our tests on such compounds so narrow a gap in r²SCAN+U was typically a seventh of HSE06's."]}, "run_times": {"this_property": ["r²SCAN+U single point with electric field gradients (24 atoms, 256 k-points, spin-polarised): 4.0 min on 4 vCPUs (Intel Xeon).", "r²SCAN+U single point (24 atoms, 256 k-points, spin-polarised): 89 s on 16 vCPUs (Intel Xeon).", "Together these used 40 vCPU-minutes."]}}